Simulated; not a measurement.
{"formula": "CaVAsO6", "space_group": "P-31c", "property": "orbital make-up of the electronic states", "method": {"name": "r²SCAN, with Löwdin's projections of the states", "program": "our DFT code", "known_error": "In our tests on 61 crystals, our DFT code and VASP agreed within 0.05 eV on a centre and 1 point on a share nine times in ten, but another choice of orbitals often changes a share by 10 to 60% of itself, and typically moves a centre by 0.1 eV, or by 0.3 for an early metal's d and 0.7 for a metal's p."}, "notes": ["Our DFT code projects the states on free atoms' orbitals, made orthogonal by Löwdin's method, and our own script averages over energy, so counts and shares are approximate.", "A shell's centre is the mean energy of the middle 80% of its filled states, over all its element's atoms, and its marks are the means around their 10% and 90% points. Its count includes its share of the bonds, so a formally empty shell has one too.", "What a shell has below the lowest energy that is counted, as in the 2s bands of N, O and F, is left out, so its count can be short.", "Energies are from the valence-band top, and states are counted down to −12 eV, or −17 for As 4s. A shell may have gaps between its marks, so its centre is a mean and needn't be a level. Weight in a distant band can pull a mark far out, and the centre too.", "The shares of the highest filled and the lowest empty state are means over any states that are degenerate with them. Those within 0.3 eV can differ, since a flatter band nearby can outweigh that state.", "The rest of the states lies in shells that aren't named, such as most elements' outer s, or in no orbital, as between the atoms. Most metals' empty p shells aren't projected on, so their neighbours' counts and shares take in part of that weight.", "The empty d shell of Ca is projected on for the shares, and not for the counts.", "The d shell of Ca is wide enough to take in part of the neighbours' states, so its weight in the filled states can be too high.", "The remaining notes are on the crystal's structure and ground state.", "The gap in r²SCAN is typically 20 to 30% too narrow, by our tests."], "structure": {"cell": {"a": 4.913, "c": 10.053}, "sites": [["Ca", "2b", 0, 0, 0], ["V", "2c", "1/3", "2/3", 0.25], ["As", "2d", "2/3", "1/3", 0.25], ["O", "12i", 0.0067, 0.383, 0.6476]], "relaxed_in": "r²SCAN", "starting_structure": "a calculated one from the Alexandria database"}, "values": {"filled_shells": {"V 3d": {"electrons_per_atom": 2.8, "centre_eV": -3.15, "lower_mark_eV": -5.3, "upper_mark_eV": -1.2}, "As 4s": {"electrons_per_atom": 0.6, "centre_eV": -8.52, "lower_mark_eV": -8.8, "upper_mark_eV": -6.8}, "As 4p": {"electrons_per_atom": 1.1, "centre_eV": -5.02, "lower_mark_eV": -5.4, "upper_mark_eV": -2.8}, "O 2p": {"electrons_per_atom": 4.9, "centre_eV": -2.14, "lower_mark_eV": -5.2, "upper_mark_eV": -0.4}}, "shares_within_0.3_eV_of_the_valence_band_top_percent": {"O 2p": 96, "V 3d": 1, "Ca 3d": 1, "the rest": 1}, "shares_within_0.3_eV_of_the_conduction_band_bottom_percent": {"V 3d": 73, "O 2p": 18, "As 4s": 5, "Ca 3d": 1, "the rest": 3}, "shares_of_the_highest_filled_state_percent": {"O 2p": 98, "V 3d": 1, "the rest": 1}, "shares_of_the_lowest_empty_state_percent": {"V 3d": 76, "O 2p": 12, "As 4s": 6, "Ca 3d": 2, "the rest": 3}}, "ground_state": {"method": "r²SCAN", "program": "our DFT code", "energy_above_hull_meV_per_atom": 62, "magnetic_order": "none"}, "run_times": {"this_property": ["Our DFT code, r²SCAN single point with density of states, 2 runs (18 atoms, 108 k-points, 1,014-point k-mesh for the density of states): 13 to 14 s each on 16 vCPUs (AMD EPYC).", "Of these, the runs added for the analysis of the shells (methods run: r²SCAN) used 3.7 vCPU-minutes.", "Of these, the runs added for the analysis of the band edges (methods run: r²SCAN) used 3.5 vCPU-minutes.", "A calculation may also rest on runs that weren't added for it."]}}